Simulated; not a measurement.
{"formula": "C12H15N3S2", "space_group": "Cc", "property": "Bader charges", "method": {"name": "r²SCAN+rVV10, with Bader's analysis of the density", "program": "our DFT code", "known_error": "In our tests on over 100 crystals, our DFT code's and VASP's mean charges of an element differed by 0.01 e in the median, and by about 0.3 e at most, in perchlorates, where our DFT code's match a calculation with all the electrons."}, "notes": ["Sites are numbered by element in the order of the structure's list, and are given only where an element's atoms differ by 0.05 e or more.", "A Bader charge is not an oxidation state: in a salt it's usually smaller, and in an alloy it also counts how the atoms share the space.", "Our own script averages the atoms' charges, and gives any maximum of the density on a bond between two like atoms of a non-metal or metalloid to those atoms.", "The remaining notes are on the crystal's structure and ground state.", "In a crystal of molecules, the gap in r²SCAN+rVV10 was typically 35 to 45% narrower than by G₀W₀ in our tests."], "values": {"mean_charges_e": {"C": 0.25, "H": 0.02, "N": -1.3, "S": 0.33}, "charges_of_unlike_sites_e": {"C1": 0.04, "C2": -0.22, "C3": 1.0, "C4": -0.02, "C5": -0.21, "C6": 1.01, "C7": 0.37, "C8": 0.02, "C9": 0.45, "C10": 0.02, "C11": 0.43, "C12": 0.03, "H1": -0.01, "H2": 0.0, "H3": 0.04, "H4": 0.0, "H5": 0.02, "H6": 0.04, "H7": 0.01, "H8": 0.0, "H9": 0.14, "H10": 0.11, "H11": 0.0, "H12": 0.0, "H13": -0.02, "H14": -0.02, "H15": 0.02, "S1": 0.3, "S2": 0.36}, "mean_basin_volumes_Å3": {"C": 8.9, "H": 6.9, "N": 14.4, "S": 24.8}}, "structure": {"cell": {"a": 11.293, "b": 11.776, "c": 9.676, "beta": 108.08}, "sites": [["C", "4a", 0, 0.0062, 0], ["C", "4a", 0.002, 0.4217, 0.4792], ["C", "4a", 0.0162, 0.3628, 0.6097], ["C", "4a", 0.051, 0.0904, 0.1234], ["C", "4a", 0.0919, 0.3766, 0.421], ["C", "4a", 0.1563, 0.2931, 0.5196], ["C", "4a", 0.1623, 0.2178, 0.7673], ["C", "4a", 0.2243, 0.2918, 0.8992], ["C", "4a", 0.2574, 0.2736, 0.3648], ["C", "4a", 0.3351, 0.3589, 0.8851], ["C", "4a", 0.3676, 0.0261, 0.1205], ["C", "4a", 0.3906, 0.437, 0.0145], ["H", "4a", 0.0739, 0.0516, 0.4919], ["H", "4a", 0.0863, 0.0475, 0.2286], ["H", "4a", 0.0881, 0.1668, 0.7864], ["H", "4a", 0.1274, 0.1403, 0.108], ["H", "4a", 0.1546, 0.3494, 0.918], ["H", "4a", 0.2301, 0.1601, 0.7459], ["H", "4a", 0.2546, 0.2357, 0.994], ["H", "4a", 0.3063, 0.4103, 0.7857], ["H", "4a", 0.3234, 0.2405, 0.3141], ["H", "4a", 0.297, 0.0123, 0.6591], ["H", "4a", 0.3182, 0.4949, 0.0264], ["H", "4a", 0.4066, 0.3002, 0.8728], ["H", "4a", 0.4199, 0.3864, 0.1147], ["H", "4a", 0.469, 0.448, 0.3962], ["H", "4a", 0.4788, 0.35, 0.6305], ["N", "4a", 0.1101, 0.2838, 0.635], ["N", "4a", 0.248, 0.2357, 0.4884], ["N", "4a", 0.4406, 0.109, 0.1883], ["S", "4a", 0.1532, 0.3799, 0.2795], ["S", "4a", 0.388, 0.0218, 0.4605]], "relaxed_in": "r²SCAN+rVV10", "starting_structure": "a measured one from the Crystallography Open Database"}, "ground_state": {"method": "r²SCAN+rVV10", "program": "our DFT code", "energy_above_hull_meV_per_atom": 192, "magnetic_order": "none"}, "run_times": {"this_property": ["Our DFT code, r²SCAN+rVV10 single point with Bader charges (64 atoms, 75 k-points): 40 s on 16 vCPUs (AMD EPYC)."]}}